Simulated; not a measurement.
{"formula": "BiInSeS2", "space_group": "P2_1/m", "property": "lattice thermal conductivity", "of": {"temperature_K": 600}, "method": {"name": "the phonons' Boltzmann equation with three-phonon, four-phonon and isotope scattering, and wave-like tunnelling between branches, on forces from r²SCAN+rVV10", "program": "The DFT code, phono3py 4.13 and FourPhonon 1.3, with our own scripts for the force constants", "known_error": "In our tests near 300 K, some in PBEsol, crystals that were too anharmonic for this method or had imaginary modes came out at 0.3 to 4 times the measured value."}, "notes": ["The crystal is taken as perfectly ordered, and any mixing of its elements on one kind of site, as in a solid solution, would usually lower the conductivity, and greatly if their masses differ widely.", "Wavevectors q are in the reciprocal axes of the conventional cell.", "The vibrations are calculated without spin–orbit coupling, which can shift them with such heavy atoms.", "The remaining notes are on the crystal's structure and ground state.", "Without spin–orbit coupling, the gap in r²SCAN+rVV10 of a compound of Pb, Bi or Po can be far wider than the real one, as it is in PbTe and Bi₂Te₃.", "With spin–orbit coupling a gap in r²SCAN+rVV10 is usually too narrow, so it needn't be nearer the real one than the gap without."], "caution": "Some of these results are doubtful; see the notes after them.", "values": {"conductivity_W_per_m_K": null}, "structure": {"cell": {"a": 6.609, "b": 3.978, "c": 9.954, "beta": 92.11}, "sites": [["Bi", "2e", 0.1137, 0.25, 0.3564], ["In", "2e", 0.7354, 0.25, 0.9876], ["Se", "2e", 0.0738, 0.25, 0.8434], ["S", "2e", 0.4312, 0.25, 0.145], ["S", "2e", 0.7561, 0.25, 0.4747]], "relaxed_in": "r²SCAN+rVV10", "starting_structure": "a calculated one, made by putting other elements into a structure from the Materials Project or the Crystallography Open Database and relaxing it with the learned potential PET-OMat"}, "ground_state": {"method": "r²SCAN+rVV10", "program": "dft", "energy_above_hull_meV_per_atom": 46, "magnetic_order": "none"}, "notes_on_the_results": {"notes": ["The conductivity isn't settled, since at 600 K the calculated widths of its phonons are on average 9.9% of their frequencies, and we trust this perturbation theory only up to 8%. The fitted force constants give no imaginary phonon.", "The solution itself came to 0.69 W/(m K), as a mean over directions. That and the figures below may be far off, and count as no values. In our tests, crystals that were too anharmonic mostly came out at 0.4 to 0.9 times their measured conductivities, but CuI at 4 times. The force constants were fitted to the forces in 142 randomly displaced supercells, with Born charges found by perturbation theory with r²SCAN.", "By direction, the solution came to 0.55 W/(m K) along a, 0.88 along b and 0.65 along c, and its principal values are 0.44, 0.75 and 0.88. The lowest lies 35° from the normal to b and c.", "The heat capacity is 1.56 MJ/(m³ K). In displacements as large as classical thermal motion's, the cubic forces are 28% of the harmonic ones. The strongest bonds set that figure, which says little of a loosely held atom. Over all the modes, most of which carry little heat, the phonons' widths are on average 9.9% of their frequencies. Four-phonon collisions make 17% of the scattering of those that carry the heat.", "Half of the heat is carried by phonons below 26 cm⁻¹, and nine tenths below 99, in a spectrum that reaches 299. Half is carried by free paths of over 8.8 nm, in modes that hold 0.73% of the heat capacity. Half is carried by phonons that are faster than 1.6 km/s, and half by those that live longer than 5.1 ps. These medians follow whichever modes still carry the heat, so more scattering can raise them.", "By frequency, in steps of 20 cm⁻¹ from zero, the shares of the heat are 36, 32, 11, 6, 5, 2, 1, 1 and 1%, with 5% above 180. By branch, counted from the lowest at each wavevector, the first 6 carry 25, 21, 23, 7, 3 and 2%, and the other 24 together 19%.", "These are the 8 modes with the largest shares of the heat on this mesh of 945 wavevectors, each with its number of equivalent wavevectors, its frequency, speed and lifetime, and their joint share: branch 3 at q = (1/9, 0, 0), ×2, 18 cm⁻¹, 3.0 km/s, 27 ps, 3.8%; branch 3 at q = (0, 0, 1/7), ×2, 16 cm⁻¹, 3.3 km/s, 26 ps, 3.4%; branch 2 at q = (0, 1/15, 1/7), ×4, 15 cm⁻¹, 2.0 km/s, 27 ps, 2.6%; branch 3 at q = (0, 1/15, 0), ×2, 21 cm⁻¹, 3.6 km/s, 9.8 ps, 1.9%; branch 1 at q = (0, 0, 1/7), ×2, 6 cm⁻¹, 1.4 km/s, 79 ps, 1.7%; branch 1 at q = (1/9, 0, 0), ×2, 7 cm⁻¹, 1.3 km/s, 64 ps, 1.5%; branch 3 at q = (1/9, 0, 1/7), ×2, 18 cm⁻¹, 2.2 km/s, 27 ps, 1.5%; branch 2 at q = (1/9, 1/15, 0), ×4, 16 cm⁻¹, 1.9 km/s, 16 ps, 1.4%. The modes nearest Γ also stand for the longer waves that the mesh misses, so their shares, and those of the lowest frequencies, depend on the mesh. The four-phonon rates are sampled at random, so the lifetime and share of a mode that is scattered mostly that way can be far off.", "It would be 14% higher without four-phonon scattering, the same with one isotope of each element, and 1% lower by relaxation times, which treat every collision as resisting the flow. Tunnelling between modes gives 36% of it, or 0.25 W/(m K), which is left out of the shares of the heat above. Our own correction for the longest sound waves, which phono3py's mesh samples poorly, gives 9% of the conductivity. In grains of 100 nm, whose walls scatter every phonon, it is 0.61 W/(m K), or 88% as much. That includes 0.25 W/(m K) of tunnelling, which was calculated again with the walls' scattering added to the modes' widths. Of the heat in those grains, tunnelling aside, half is carried below 31 cm⁻¹ and nine tenths below 110, and the lowest three branches carry 64%. With tunnelling, the conductivity within such a grain is 0.47 W/(m K) along a, 0.82 along b and 0.56 along c. Tunnelling isn't calculated again for the mean values without four-phonon scattering and with one isotope of each element, but is held at 0.25 W/(m K).", "By the fitted force constants, the lowest optical mode at Γ is 42 cm⁻¹, with 76% of its kinetic energy on Bi and 10% on In; and the lowest mode of the waves that double the cell, at q = (0, 0, 1/2), is 16 cm⁻¹, moving the atoms mostly along a, with 33% of its kinetic energy on In, 32% on Bi, 22% on Se and 13% on S. Under 40 cm⁻¹ the fit can be off by tens of cm⁻¹, and can hide a weak instability. A mode can be low because its atoms are heavy, so these shares needn't show which atom is held most loosely.", "At 600 K its phonons are strongly damped. Heat then also shifts their frequencies, which is left out, and can change the value by a third or more.", "Its harmonic spectrum, by frozen waves, leaves it unsettled whether any mode is imaginary."]}, "run_times": {"this_property": ["Drawing of randomly displaced supercells: 1 s on 4 vCPUs (AMD EPYC).", "r²SCAN+rVV10 single point, 144 runs: from 5 s (30 atoms, 8 k-points) to 37 s (50 atoms, 24 k-points) on 16 vCPUs, summing to 31 min.", "r²SCAN+rVV10 single point, 2 runs (40 atoms, 4 k-points): 12 to 13 s each on 4 vCPUs (AMD EPYC).", "r²SCAN DFPT permittivity and Born charges with their ground state (10 atoms, 60 k-points, 385-point k-mesh for the density and further k-points of its own for the field's response): 72 s on 16 vCPUs (AMD EPYC).", "phono3py and FourPhonon, phonon Boltzmann transport with three-phonon scattering and randomly sampled four-phonon processes, after a fit of force constants to given forces (10 atoms, 945 three-phonon q-points): 4.7 min on 16 vCPUs (Intel Xeon).", "Together these used 9.9 vCPU-hours."]}}